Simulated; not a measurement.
{"formula": "Sr2YbPaO6", "space_group": "R-3m", "property": "effective masses", "method": {"name": "r²SCAN without spin–orbit coupling or phonons, as the bare bands' conductivity masses, averaged over each edge's carriers at 300 K", "program": "The DFT code and BoltzTraP2 26.3.1"}, "notes": ["A carrier's mass is the harmonic mean over directions.", "The distance to the next band is the least at one k-point, among the states within 0.1 eV of the edge.", "A density-of-states mass is that of one band with both spins which would hold as many carriers.", "The moments are held in their order, which a real crystal may have lost at 300 K. Another order, even of nearly the same energy, can halve or double a heavy mass.", "In reality an actinide's 5f bands are much changed by spin–orbit coupling and by correlation, which are left out, so the figures for any edge that is made of them are only a rough guide.", "Coordinates of k are in the reciprocal axes of the conventional cell.", "The remaining notes are on the crystal's structure and ground state.", "Few compounds of Pa have been made, so a missing competing phase is likelier than usual.", "r²SCAN binds trivalent Yb too weakly, by about 0.6 eV for each Yb atom beyond its usual error, and divalent YbCl₂ by 0.4, in our tests against measurement. It also puts Yb's filled 4f levels too high, which narrows the gap of a compound of divalent Yb or closes it.", "Beside the open 4f shell of trivalent Ce, Eu or Yb, the gap in r²SCAN usually opens at the 4f levels, and was 4 to 8 times too narrow in our tests on five oxides.", "With spin–orbit coupling a gap in r²SCAN is usually too narrow, so it needn't be nearer the real one than the gap without.", "r²SCAN can choose the wrong magnetic order, or give one to a crystal that really has none."], "caution": "Some of these results are doubtful; see the notes after them.", "structure": {"cell": {"a": 6.082, "c": 15.252}, "sites": [["Sr", "6c", 0, 0, 0.2725], ["Yb", "3a", 0, 0, 0], ["Pa", "3b", 0, 0, 0.5], ["O", "18h", 0.1589, 0.8411, 0.5895]], "relaxed_in": "r²SCAN", "starting_structure": "a guess, made by putting other elements into a known structure and scaling its cell"}, "values": {"electron_mass_mₑ": 25, "electron_masses_by_direction_mₑ": {"in the ab plane": 28, "along c": 20}, "electron_density_of_states_mass_mₑ": 14, "effective_density_of_conduction_states_at_300_K_per_cm3": 1.3e+21, "conduction_bottom_at": "zone-boundary point k = (0.5, 0, 0.5)", "distance_to_the_next_conduction_band_of_its_spin_eV": 1.99, "distance_to_the_conduction_bottom_of_the_other_spin_eV": 2.03, "hole_mass_mₑ": 3.6, "hole_masses_by_direction_mₑ": {"in the ab plane": 3.6, "along c": 3.6}, "hole_density_of_states_mass_mₑ": 6.0, "effective_density_of_valence_states_at_300_K_per_cm3": 3.6e+20, "valence_top_at": "zone-boundary point k = (0, 0.5, 1)", "distance_to_the_next_valence_band_of_its_spin_eV": 0.03, "distance_to_the_valence_top_of_the_other_spin_eV": 0.44}, "ground_state": {"method": "r²SCAN", "program": "dft", "energy_above_hull_meV_per_atom": 102, "magnetic_order": "ferromagnetic", "kind_of_order_is_decided_in_this_method": false}, "notes_on_the_results": {"notes": ["HSE06 puts the conduction bottom at Γ, so the electrons' masses may differ from these.", "The gap of these bands, 0.96 eV, is well under HSE06's, 4.67, so their edges may be other states than the real ones, or have other shapes.", "The remaining notes are on the crystal's structure and ground state.", "The crystal's relaxation began in space group Fm-3m with 10 atoms in the primitive cell, and didn't keep that symmetry.", "The magnetic order is undecided, since the lowest states are too close to rank with confidence.", "The gap depends on the order: in r²SCAN and on the same k-points, another state, with opposed spins and no net moment, has a gap that is 0.13 eV wider."], "on_the_method": {"known_error": "We have no test on magnets or on bands as narrow as its electrons' and holes', whose masses depend strongly on the functional, and whose real carriers often hop as small polarons."}}, "run_times": {"this_property": ["r²SCAN single point with band energies, 5 runs (10 atoms, 6×6×6 k-mesh, spin-polarised): from 10 s (bands at 44 k-points) to 23 s (bands at 173 k-points) on 16 vCPUs (Intel Xeon), summing to 93 s.", "BoltzTraP2, band interpolation and Boltzmann transport (10 atoms, 5 bands, 383 irreducible k-points): 7 s on 4 vCPUs (AMD EPYC).", "Together these used 25 vCPU-minutes."]}}